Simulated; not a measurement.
{"formula": "CuAl", "space_group": "C2/m", "property": "dilute substitutional solute", "of": {"solute": "W"}, "method": {"name": "r²SCAN supercell, relaxed in a fixed cell and corrected for its strain", "program": "dft", "known_error": "In pure non-magnetic metals, plain r²SCAN missed 22 measured heats of solution by 0.13 eV on average and up to 0.5, 32 changes of volume by 0.6 Å³ and up to 3.8, with transition metals' the worst, and 18 bindings with a vacancy by 0.07 eV and up to 0.2, and all three heats at saturation were 0.3 to 0.7 eV too high; no compound was checked."}, "notes": ["One atom of W took the place of one of Cu or Al in a supercell of 80 atoms that repeats every 10.6 Å, and the atoms were relaxed in the fixed cell. Each of six unlike sites was calculated.", "An element's sites are numbered in the order in which the structure lists them."], "values": {"replaces": "Cu", "site": ["Cu", "4i", 0.1088, 0, 0.4455], "heat_of_solution_from_its_element_eV": 1.4, "chemical_potential_of_the_replaced_atom_for_that_heat_from_its_element_eV": -0.32, "heat_of_solution_at_saturation_eV": 1.54, "change_of_volume_Å3_per_solute_atom": 9.4}, "structure": {"cell": {"a": 11.989, "b": 4.064, "c": 6.859, "beta": 124.98}, "sites": [["Cu", "2a", 0, 0, 0], ["Cu", "4i", 0.1088, 0, 0.4455], ["Cu", "4i", 0.2579, 0, 0.2753], ["Al", "2d", 0, 0.5, 0.5], ["Al", "4i", 0.1557, 0, 0.8499], ["Al", "4i", 0.3773, 0, 0.7591]], "relaxed_in": "r²SCAN", "starting_structure": "a measured one from the Crystallography Open Database"}, "ground_state": {"method": "r²SCAN", "program": "dft", "energy_above_hull_meV_per_atom": 0, "magnetic_order": "none"}, "notes_on_the_results": {"notes": ["Its heat of solution on Cu2 is 1.40 eV, counted from bcc W (space group Im-3m). That is for the growth of the host that favours the solute most, with a chemical potential, counted from the element at 0 K, of −0.32 eV for Cu, in equilibrium with solid CuAl₂ from the Materials Project. The heat would be 1.74 eV on Cu3, 2.29 eV on Cu1, 2.41 eV on Al2, 2.74 eV on Al1 and 2.88 eV on Al3, in the growth that favours each. So those differences needn't be site preferences. The W prefers the site of Cu2 to that of Al2 by 1.12 eV where the host is grown poorest in Cu, and the site of Cu2 to that of Al2 by 0.92 eV where it is poorest in Al. At saturation the heat on Cu2 is 1.54 eV, with chemical potentials, counted from the elements at 0 K, of −0.04 eV for W and −0.22 eV for Cu, in equilibrium with solid Cu₉Al₄ from the Materials Project and solid W₃Al₈ (structure by analogy). That heat depends on how stable solid W₃Al₈ really is, for which only a predicted structure was used. The higher the heat at saturation, the less dissolves.", "With the W on Cu2, relaxing moves the nearest atoms: 7 Al by between 0.04 Å inwards and 0.08 Å outwards; 4 Cu by 0.08 Å outwards on average. The W ends 0.03 Å off the site, and as nearest neighbours has 7 Al at 2.55 to 2.65 Å and 5 Cu at 2.65 to 3.04 Å. By the cell's stress and the host's bulk modulus, each atom of W would swell the crystal by 9.4 Å³, or 68% of a mean atom's volume. For the fixed cell's strain, 0.02 eV has been taken off its energy there. For a large misfit, larger cells changed the heats by up to 0.2 eV in our three tests, and may change them by more. The W has next to no moment.", "On Cu3 the W would change the volume by +10.6 Å³, has next to no moment, and has 7 Al at 2.48 to 2.65 Å and 4 Cu at 2.62 to 2.66 Å. On Cu1 it would change the volume by +11.0 Å³, has next to no moment, and has 6 Al at 2.55 to 2.63 Å and 4 Cu at 2.60 Å. On Al2 it would change the volume by +1.1 Å³, has next to no moment, and has 6 Cu at 2.55 to 2.75 Å and 5 Al at 2.74 to 2.94 Å. On Al1 it would change the volume by +5.3 Å³, has a moment of 0.48 μB, and has 6 Cu at 2.48 to 2.65 Å and 6 Al at 2.75 to 2.78 Å.", "No site between the atoms was calculated. Each cell was relaxed again after the W had been pushed 0.3 Å off its place, so that no symmetry could hold it. That gained no more than 0.02 eV. A lower form may still have been missed. Zero-point motion and the entropy of vibrations are left out."]}, "run_times": {"this_property": ["Choice of a supercell: 3 s on 16 vCPUs (AMD EPYC).", "r²SCAN single point (10 atoms, 1,176 k-points): 2.4 min on 4 vCPUs (Intel Xeon 6975P-C).", "r²SCAN single point, 14 runs: from 34 s (10 atoms, 1,176 k-points) to 5.5 min (80 atoms, 147 k-points, spin-polarised) on 16 vCPUs (AMD EPYC), summing to 40 min.", "r²SCAN relaxation in a fixed cell, 19 runs (80 atoms, 16 k-points): from 40 s (4 steps) to 4.0 min (spin-polarised, 5 steps) on 16 vCPUs (AMD EPYC), summing to 30 min.", "Together these used 19 vCPU-hours.", "Its runs, timed or not, include those on the perfect crystal, but not any shared ones behind its elements' energies and its competing phases."]}}